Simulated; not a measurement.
{"formula": "Ba3W2O9", "space_group": "R-3c", "property": "point defect", "of": {"defect": "La on Ba's site"}, "method": {"name": "r²SCAN supercell at one k-point, searched from several starting structures in PBEsol, relaxed in VASP, given its energies by single points in our DFT code, corrected for its size, and set against HSE06's band edges", "program": "VASP 6.6.1 for the supercells' structures, with our DFT code for their energies, our DFT code for the band edges and the permittivity, and pydefect 0.10.1 for the correction", "known_error": "Twenty donors' levels were 0.15 eV from measured ones on average, but the seven deeper than 0.1 eV were 0.4 off and the worst 1.4; formation energies were 0.5 eV off for Schottky and Frenkel pairs, nearly all in halides, and a like calculation of neutral oxygen vacancies was 0.8 eV off. All those tests but the oxygen vacancies' had VASP's energies for the supercells, and not our DFT code's. The cells weren't relaxed again in our DFT code, which would usually change the energies only slightly."}, "notes": ["Charges from +1 to −1 were calculated, in a supercell of 56 atoms whose images lie 10.2 Å apart. There, at one mean-value k-point, away from Γ, VASP relaxed nine defect structures with PBEsol, and then, with r²SCAN, the best at each charge that the defect held. A relaxation stops, often at its first step in the second functional, once it is predicted to gain under 4 meV more in the first or 8 meV in the second, and that gain is counted. One that runs out of steps may have up to 50 meV left. The size correction (after Kumagai and Oba) uses a static permittivity of 17.2 to 18.2 by axis.", "Where La has a partly filled d or f shell, its levels are less sure, since r²SCAN misplaces such a shell.", "Only the nearest neighbours are listed, so longer bonds may be left out. In such a compound of W, HSE06's gap may be too wide as well as too narrow, and the levels' depths err with it. The edges' error also passes into the formation energies of charged states, and of those with a shallow or localised carrier.", "The remaining notes are on the crystal's structure and ground state.", "In a wide-gap oxide of Ti, V, Nb, Ta, Mo or W, the gap in r²SCAN is typically 0 to 15% below the measured edge of absorption, by our tests."], "caution": "Some of these results are doubtful; see the notes after them.", "values": {"host_band_gap_eV": 5.01, "stable_charges": null, "transition_levels": [{"charges": "+1/0", "above_valence_band_eV": null, "below_conduction_band_eV": null}, {"charges": "0/-1", "above_valence_band_eV": null, "below_conduction_band_eV": null}], "formation_energy_with_fermi_level_at_valence_band_top_eV": {"+1": -2.37, "0": null, "-1": 5.87}, "formation_energy_with_fermi_level_in_mid_gap_eV": 0.13, "growth_for_these_energies": {"favours_the_defect": "most", "chemical_potentials_from_elements_at_0_K_eV": {"La": -3.97, "Ba": -2.73}, "in_equilibrium_with": ["elemental W", "solid BaWO₄ from the Materials Project", "solid BaLa₂WO₇ from the Materials Project"]}, "unpaired_electrons": {"+1": 0, "0": 1, "-1": 0}}, "structure": {"cell": {"a": 10.158, "c": 13.996}, "sites": [["Ba", "18e", 0.3291, 0, 0.25], ["W", "12c", 0, 0, 0.145], ["O", "18e", 0.8549, 0, 0.25], ["O", "36f", -0.0014, 0.1604, 0.0897]], "relaxed_in": "r²SCAN", "starting_structure": "a measured one from the Crystallography Open Database"}, "ground_state": {"method": "r²SCAN", "program": "our DFT code", "energy_above_hull_meV_per_atom": 0, "magnetic_order": "none"}, "notes_on_the_results": {"notes": ["Aligned by the mean electrostatic potential, HSE06's valence-band top lies 0.76 eV below r²SCAN's, and its conduction-band bottom 0.43 eV above r²SCAN's, whose gap is 3.82 eV with the supercell's settings. These values leave out spin–orbit coupling, which narrows the ground state's gap by 0.05 eV. Unless it is said below, a deep level stays put while those edges move, so its depth changes by that edge's shift.", "The formation energies and levels are from single points in our DFT code with r²SCAN, at the same k-point, on the structures that VASP relaxed: the perfect cell's and the defect's at charges of +1, 0 and −1, and also as the trapped electron distorts it. The elements' energies are our DFT code's too, as the chemical potentials are. The structures, the spins, the orbitals that decide which states count and the relaxation that follows a capture are VASP's. So are r²SCAN's own gap and band edges above.", "The charges' crossing (+1/−1) lies 4.12 eV above the valence-band top.", "At a charge of +1, it has 10 O at 2.50 to 3.13 Å, where Ba had 12 O at 2.82 to 3.03 Å (of which 2 O are now 3.22 to 3.28 Å away), and lies 0.3 Å off the site. At a charge of −1, it has 7 O at 2.32 to 2.88 Å, where Ba had 12 O at 2.82 to 3.03 Å (of which 5 O are now 3.19 to 3.35 Å away), and lies 0.4 Å off the site. At a charge of 0 the defect has the localised electron. It is shared by two W, which close from 2.96 to 2.75 Å and hold 31% and 27% of its orbital.", "The following capture's numbers are only for information, and aren't settled, since the energy of one of its two charges isn't. At a charge of 0 the defect can capture a hole from the valence-band top, which frees 3.90 eV. The atoms then move, by 3.4 amu^½ Å in mass-weighted distance, and give 1.24 eV to phonons, so the emission peaks at 2.66 eV. Of that relaxation, 0.39 eV is the correction for the cell's size, mostly for the ions' polarisation beyond it. The motion and its forces are only those within the cell. By the forces that set off that motion, the phonons' mean energy is 61 meV, and so the Huang–Rhys factor is 20. That makes the band 0.65 eV wide at half its height in the cold, and 0.71 eV at 300 K. The two states' parabolas cross 1.4 eV up, which is the classical barrier to capture without light. Any error in HSE06's gap passes into these energies.", "At a charge of 0 the electron is loosely trapped. In our tests such ones came out up to 1.1 eV deeper than in HSE06, so that charge's energy and levels aren't settled.", "These numbers aren't settled, and are only for information. The charges that came out stable are +1, 0 and −1. With the Fermi level at the valence-band top, the formation energy came out at 1.52 eV at a charge of 0. A localised carrier's energy is from an orbital of the distorted cell without it, and moves with its band edge from r²SCAN to HSE06. Counted from the valence-band top, the runs put the level (+1/0) at 3.90 eV and the level (0/−1) at 4.34 eV.", "O₂ is taken as no richer than at 1000 K and 1 bar, and all else is at 0 K. With the Fermi level less than 2.37 eV above the valence-band top its energy is below zero, so it would form until it had pushed the Fermi level back."]}, "run_times": {"this_property": ["Our DFT code, HSE06 single point with band energies (28 atoms, 3×3×3 k-mesh, bands at 2 k-points): 1.7 min on 16 vCPUs (AMD EPYC).", "Our DFT code, r²SCAN single point with band energies, 2 runs (28 atoms, 54 k-points): 16 s (bands at 4 k-points) and 33 s (bands at 12 k-points) on 4 vCPUs.", "Our DFT code, r²SCAN DFPT Γ-point phonons, permittivity and Born charges with their ground state (28 atoms, 3×3×3 k-mesh, further k-points of its own for the field's response): 56 s on 16 vCPUs (AMD EPYC).", "pydefect, finite-size charge corrections, 16 runs: 2 to 4 s each on 4 vCPUs (AMD EPYC), summing to 36 s.", "Our DFT code, r²SCAN single point, 5 runs (56 atoms, 1 k-point): from 20 s to 38 s (charged cell) on 4 vCPUs (Intel Xeon), summing to 2.3 min.", "Its runs, timed or not, include those on the perfect crystal, and any on an element, but not those behind its hull of competing phases."]}}